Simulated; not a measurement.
{"formula": "CsK2Sb2Br9", "space_group": "P-3m1", "property": "relaxed structure and formation energy", "method": {"name": "r²SCAN+rVV10", "program": "dft"}, "notes": ["A learned potential took the relaxation's first steps, and DFT finished it. No distortion of lower symmetry was looked for, except any that an order of spins or orbitals brings, so the crystal may be unstable against one.", "The values with spin–orbit coupling rest on a further run, with no atom moved. All the others leave it out.", "The hull is built from a list of measured and predicted phases of these elements, in the same method. Most of those were relaxed by a learned potential and then loosely by DFT, which in a few left the potential's cell as it was.", "A label such as Br1 counts that element's sites, in the structure's order.", "The formation energy is relative to bcc Cs, bcc K, rhombohedral Sb and solid Br₂.", "Our list of phases has no other structure of this formula, so none was compared.", "The gap of a halide in r²SCAN+rVV10 is typically 25 to 35% too narrow, by our tests.", "With spin–orbit coupling a gap in r²SCAN+rVV10 is usually too narrow, so it needn't be nearer the real one than the gap without."], "structure": {"cell": {"a": 7.762, "c": 9.549}, "sites": [["Cs", "1a", 0, 0, 0], ["K", "2d", "1/3", "2/3", 0.3452], ["Sb", "2d", "1/3", "2/3", 0.8076], ["Br", "3e", 0.5, 0, 0], ["Br", "6i", 0.1675, 0.8325, 0.655]], "relaxed_in": "r²SCAN+rVV10", "before_relaxation": {"source": "a calculated one, made by putting other elements into a structure from the Materials Project or the Crystallography Open Database and relaxing it with the learned potential PET-OMat", "space_group": "P-3m1", "cell": {"a": 8.042, "c": 9.768}, "sites": [["Cs", "1a", 0, 0, 0], ["K", "2d", "1/3", "2/3", 0.3643], ["Sb", "2d", "1/3", "2/3", 0.8149], ["Br", "3e", 0.5, 0, 0], ["Br", "6i", 0.1736, 0.8264, 0.6587]]}}, "values": {"formation_energy_eV_per_atom": -1.26, "energy_above_hull_meV_per_atom": 32, "cohesive_energy_eV_per_atom": 2.8, "band_gap_eV": 1.92, "gap_is_direct": true, "least_direct_gap_eV": 1.92, "density_g_per_cm3": 3.91, "volume_Å3_per_atom": 35.59, "magnetic_order": "none", "formation_energy_with_spin_orbit_eV_per_atom": -1.254, "band_gap_with_spin_orbit_eV": 1.78, "least_direct_gap_with_spin_orbit_eV": 1.83, "dimensions_of_bonding": 3, "is_polar": false, "nearest_neighbours_Å": {"Sb–Br": 2.66, "K–Br": 3.7, "Cs–Br": 3.88}, "neighbours": {"Cs": "12 Br (6 at 3.88 and 6 at 3.99 Å) [CsBr₁₂ cuboctahedron]", "K": "12 Br (3 at 3.70, 6 at 3.88 and 3 at 3.99 Å) [KBr₁₂ cuboctahedron]", "Sb": "6 Br (3 at 2.66 and 3 at 2.90 Å) [SbBr₆ octahedron, angles 84 to 93°]", "Br1": "2 Sb at 2.90 Å (180° apart), 2 Cs at 3.88 Å and 2 K at 3.99 Å", "Br2": "1 Sb at 2.66 Å, 3 K (1 at 3.70 and 2 at 3.88 Å) and 1 Cs at 3.99 Å"}, "lowest_mixture_of_other_formulas": [{"formula": "K3Sb2Br9", "space_group": "P2_1/c", "share_of_atoms": 0.667, "formation_energy_eV_per_atom": -1.264, "structure_is_by_analogy": true}, {"formula": "Cs3Sb2Br9", "space_group": "P-3m1", "share_of_atoms": 0.333, "formation_energy_eV_per_atom": -1.349, "structure_is_from": "the Materials Project"}], "energy_above_that_mixture_meV_per_atom": 32}, "notes_on_the_results": {"notes": ["Through its 6 Br, Sb shares corners with 3 Sb (Sb–Br–Sb 180°). That count leaves out Cs and K.", "No moments survive from a start with parallel spins.", "The band gap is direct, at Γ. The conduction bands are as low at a point near k = (0, 0.22, 0.37), to within 0.01 eV. Here k is in the reciprocal axes of the conventional cell."], "on_the_method": {"known_error": "On compounds with a large volume per atom in our tests, it missed measured formation enthalpies by 0.06 eV per atom and volumes by 1.7% on average. Its competing phases and elements may have used any of our builds. Put on one zero, their energies agreed within 0.13 meV per atom in nine of ten, but about one magnetic run in fifty ended in another state."}}, "run_times": {"relaxation_and_ground_state": ["The learned potential PET-MAD, first guess at the structure, which DFT may not use (14 atoms): 14 s on 4 vCPUs (AMD EPYC).", "r²SCAN+rVV10 single point, 2 runs (14 atoms, 18 k-points): 13 s and 14 s (spin-polarised) on 4 vCPUs (Intel Xeon).", "r²SCAN+rVV10 relaxation, 2 runs (14 atoms): 20 s (18 k-points, 9 steps) and 23 s (100 k-points, 2 steps) on 4 vCPUs.", "r²SCAN+rVV10 single point with band energies (14 atoms, 18 k-points, bands at 44 k-points): 6 s on 16 vCPUs (AMD EPYC).", "r²SCAN+rVV10 single point with band energies, 2 runs (14 atoms, 18 k-points): 12 s (bands at 12 k-points) and 29 s (bands at 21 k-points) on 4 vCPUs (Intel Xeon).", "r²SCAN+rVV10+SOC single point with band energies (14 atoms, 18 k-points, bands at 9 k-points): 19 s on 4 vCPUs (Intel Xeon 6975P-C).", "r²SCAN+rVV10+SOC single point with band energies (14 atoms, 18 k-points, with a search for the band edges over many further k-points): 3 s on one H100 GPU.", "Together these used 11 vCPU-minutes and 3 s of an H100."]}}